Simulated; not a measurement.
{"formula": "SrPdIrO6", "space_group": "P-31c", "property": "band gap and magnetic moments under pressure", "method": {"name": "r²SCAN, from cells of slightly less and more volume with the shape and atoms relaxed, at 0 K", "program": "dft", "known_error": "In our tests of r²SCAN on nine mostly stiff crystals without moments, the gap's dE/d ln V was on average 1.0 eV from the measured one and its dE/dP 7 meV per GPa, though a soft crystal's error per GPa can be many times that, and those tests say nothing of a magnet's slopes."}, "notes": ["The slopes leave out spin–orbit coupling, which can change them.", "The remaining notes are on the crystal's structure and ground state.", "The magnetic orders were compared without spin–orbit coupling, which is strong on Ir, and can change which is lowest.", "r²SCAN can choose the wrong magnetic order, or give one to a crystal that really has none."], "caution": "Some of these results are doubtful; see the notes after them.", "values": {"gap_slope_with_pressure_meV_per_GPa": -1.5, "gap_slope_with_log_volume_eV": 0.14, "least_direct_gap_slope_with_log_volume_eV": -0.09, "log_moment_slope_with_log_volume": 0.13, "hydrostatic_bulk_modulus_GPa": 95.2}, "structure": {"cell": {"a": 5.199, "c": 10.728}, "sites": [["Sr", "2b", 0, 0, 0], ["Pd", "2c", "1/3", "2/3", 0.25], ["Ir", "2d", "2/3", "1/3", 0.25], ["O", "12i", 0.0093, 0.3746, 0.6504]], "relaxed_in": "r²SCAN", "starting_structure": "a calculated one from the Alexandria database"}, "ground_state": {"method": "r²SCAN", "program": "dft", "energy_above_hull_meV_per_atom": 0, "band_gap_eV": 0.7, "band_gap_with_spin_orbit_eV": 0.69, "magnetic_order": "antiferromagnetic"}, "notes_on_the_results": {"notes": ["With 2% less and more volume (steps of 0.02 in ln V), and the shape and atoms relaxed, in the same magnetic order, the pressure changes by +1.98 and −1.83 GPa, which is a bulk modulus of 95.2 GPa. Each 1% of volume changes a by 0.16% and c by 0.67%.", "The r²SCAN gap changes by −4 meV when squeezed and by +2 meV when stretched, so dE/d ln V is 0.14 eV and dE/dP is −1.5 meV per GPa.", "The least direct gap changes by +1 meV when squeezed and by −2 meV when stretched, so its dE/d ln V is −0.09 eV and its dE/dP is 0.9 meV per GPa.", "The integral of the spin density's size, which is 0.34 μB per atom, changes by −0.27% when squeezed and by +0.24% when stretched, so d ln m/d ln V is 0.13.", "A slope of under 1 eV in the volume is within the method's error, so even its sign is unsure.", "The remaining notes are on the crystal's structure and ground state.", "Without a U, the gap in r²SCAN of a compound with moments on an open d shell can be several times too narrow."]}, "run_times": {"this_property": ["r²SCAN relaxation in a fixed cell, 5 runs (18 atoms, 196 k-points, spin-polarised): from 27 s (1 step) to 42 s (4 steps) on 16 vCPUs (AMD EPYC), summing to 2.8 min.", "r²SCAN single point with band energies, 3 runs (18 atoms, 196 k-points, spin-polarised): from 21 s to 25 s (both of those: bands at 32 k-points) on 16 vCPUs (AMD EPYC), summing to 70 s.", "Together these used 63 vCPU-minutes."]}}